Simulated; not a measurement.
{"what": "Modifying a surface, as before an etch: S replaced by F, on a monolayer of MoS₂", "coverage": "8 exchanges in the cell, which is 5.7 per nm², or 1/2 for each (1×1) cell of the unreconstructed face", "series": "The coverage changes, through 2, 4, 8, 12 and 16 in the cell.", "method": "Plane-wave PAW DFT in our DFT code, with a smooth cutoff centred on 570 eV, a Γ-centred 3×3 mesh, a dipole correction, and Gaussian smearing of 0.02 eV, extrapolated to zero. Slabs and gases were relaxed in r²SCAN+rVV10. RPBE, rev-vdW-DF2 and HSE06 are single points on the r²SCAN+rVV10 structures and lattice, and of those only rev-vdW-DF2 has dispersion. The cell keeps the untreated lattice, so a modified layer can be strained. Energies have no zero-point, thermal or spin–orbit terms, and none is a barrier. Each slab's energy had a search for lower electronic states, spin-polarised ones included (a lighter one in HSE06). Each gas is the lowest of a few shapes, in each functional's own lowest spin, which needn't be the measured ground state.", "starting_surface": "Mo₁₆S₃₂, over 139.5 Å². The sheet has the bulk crystal's lattice, and its lowest plane of atoms is held.", "search": "Basin hopping with short anneals, on the learned potentials PET-MAD-XS and PET-MAD-S (1.6), which have no spin, tried 24,246 structures, with the added atoms on the surface, in its bonds and beneath it. From the lowest, 200 more were tried on another learned potential. The lowest structures with other added elements were also tried here, first on a learned potential. The surface's own atoms could move, but none was added or lost beyond the exchange, which fixes only the net composition. A structure didn't count if a molecule had come off, if two like added atoms had bonded, if one lay among the held atoms, or if it stood over 6 Å above the starting top. DFT calculated 20 of them and relaxed 12, with PET-MAD-S choosing the optimiser's steps. DFT ranked them without spin, apart from the few that had a search for lower states, and then tried 8 of the others again with spin. The lowest in this cell needn't be the real surface's form, nor one that it can reach.", "known_errors": "This surface's values haven't been checked against measurements. On elemental metals, r²SCAN+rVV10 overbound 14 measured adatoms by a mean 12% of their bonds (0.41 eV), and RPBE erred by 5%. Against nine measured enthalpies of reactions among main-group gases, the bare electronic energies were off by a mean 2% (0.16 eV) in r²SCAN+rVV10, 8% in RPBE, 5% in rev-vdW-DF2 and 2% in HSE06. Against four of tungsten's fluorides, which also lack spin–orbit coupling, r²SCAN+rVV10 overbound by a mean 7% (0.9 eV). Removal energies haven't been checked against measurements, and aren't etch rates. They can jump by several eV between coverages, with how well the hole heals. Of about 1,600 whose remaining atoms another calculation also reached, a fifth were over 10% lower with the rest in its lowest known form. RPBE's removal energies can be far below the others'. In one test each on Si, TiN and HfO₂, relaxing the slabs in RPBE at its own volume raised them by 1, 5 and 19% (up to 0.65 eV), which closed under a fifth of that difference. A second search, twice as hard and from another seed, ended over 0.05 eV a cell above or below the first in 3 of 78 plain overlayers, and in 33 of 76 rebuilt layers. Those 33 differed by a median 3% of the mean reaction energy (0.04 eV), and four by over 10%. On the same structures and one k-point, VASP differed from our DFT code by a mean 0.7% in both 173 reaction energies (0.01 eV) and 100 removal energies (0.03 eV). Lower structures can still have been missed. A rebuilt layer's shift of levels depends on the structure that its search ended in, which all the methods share. In 76 such layers a second search moved it by a mean 22% (0.24 eV) in r²SCAN+rVV10, and by up to 2 eV, with a change of sign. It moved 78 plain overlayers' shifts by a mean 4%, and seven of those by 0.05 to 0.5 eV.", "lowest_structure_in_r²SCAN+rVV10": "Back bonds broken in the cell, besides those of the atoms that were exchanged: 8. Added atoms that lie beneath a neighbour: 0. New bonds among the surface's own atoms: 8 Mo–S. Its top atoms all lie about 1.7 Å to the side of the S atoms' starting places, and its shortest Mo–Mo distance is 2.70 Å, against 3.17 at first, so this is another phase of the sheet.", "reaction_energies_eV (negative is downhill)": [{"reaction": "S(surface) + HF(g) + 1/2 H₂(g) → F(surface) + H₂S(g)", "mean_from_the_starting_surface": {"r²SCAN+rVV10": 1.51, "RPBE": 1.51, "rev-vdW-DF2": 1.77, "HSE06": 1.67}, "methods_on_its_sign": "they agree", "mean_from_4_to_8_in_the_cell": {"r²SCAN+rVV10": 1.05, "RPBE": 1.17, "rev-vdW-DF2": 1.41, "HSE06": 1.21}}, {"reaction": "S(surface) + 1/2 F₂(g) → F(surface) + 1/2 S₂(g)", "mean_from_the_starting_surface": {"r²SCAN+rVV10": -0.48, "RPBE": -0.42, "rev-vdW-DF2": -0.18, "HSE06": -0.29}, "methods_on_its_sign": "they agree"}], "taking_off_an_atom": {"about": "The energy to take one atom of the surface into the gas, alone or with ligands from within 5 Å. PET-MAD-S ranked up to 12 unlike atoms that have enough within that reach, mostly with only their own and the nearest others, and DFT relaxed what the easiest of those left behind. That had no further search, so each value is an upper bound on its reaction's energy in this cell. A lone atom was taken from a modified site. Bonds and moves are net changes, since a like atom can drop into the hole. Only these products were tried.", "from_this_surface": [{"leaves_as": "MoF₆(g)", "its_unpaired_electrons_in_r²SCAN+rVV10": 0, "energy_eV": {"r²SCAN+rVV10": 14.25, "RPBE": 9.56, "rev-vdW-DF2": 12.3, "HSE06": 13.34}, "methods_on_the_sign": "they agree", "bonds_cut": {"Mo–F": 17, "Mo–S": 5}, "its_ligands": "It had 1 of its 6 ligands, and took 5 from other atoms.", "atoms_tried": 2, "largest_move_of_the_rest_Å": 0.36, "doubts": ["Some of these results are doubtful; see the notes after them."], "notes_on_the_results": {"doubts": ["It has little or no gap in r²SCAN+rVV10, and the mesh was chosen for a slab with one.", "In RPBE the program warned of: unconfirmed state.", "In rev-vdW-DF2 the program warned of: unconfirmed state."]}}, {"leaves_as": "SF₄(g)", "its_unpaired_electrons_in_r²SCAN+rVV10": 0, "energy_eV": {"r²SCAN+rVV10": 13.59, "RPBE": 10.24, "rev-vdW-DF2": 12.35, "HSE06": 12.12}, "methods_on_the_sign": "they agree", "bonds_cut": {"Mo–F": 12, "Mo–S": 3}, "its_ligands": "It had none of its 4 ligands, and took 4 from other atoms.", "atoms_tried": 1, "largest_move_of_the_rest_Å": 0.4, "doubts": ["Some of these results are doubtful; see the notes after them."], "notes_on_the_results": {"doubts": ["In rev-vdW-DF2 the program warned of: unconfirmed state."]}}], "from_the_starting_surface": [{"leaves_as": "S(g)", "its_unpaired_electrons_in_r²SCAN+rVV10": 2, "energy_eV": {"r²SCAN+rVV10": 6.11, "RPBE": 5.17, "rev-vdW-DF2": 6.06, "HSE06": 5.93}, "methods_on_the_sign": "they agree", "bonds_cut": {"Mo–S": 3}, "atoms_tried": 1, "largest_move_of_the_rest_Å": 0.07}]}, "the_modified_layer": {"about": "All in r²SCAN+rVV10, as means over each group. For the surface's own atoms, two numbers are the values before and after the modification. Bonds are judged by distance. A back bond joins two of the starting surface's atoms, other than H and terminal groups, and counts as broken once it's 25% longer or another atom has gone into it. ICOHP (more negative for a stronger covalent bond, and not a bond energy) and the bond order ICOBI come from our DFT code's own, still provisional projection, and compare only between bonds of the same elements. Bader's charges are left out where their basins are in doubt. Löwdin's depend on the projection, and show only trends.", "added_atoms": [{"atoms": "8 F, bonded to 3 Mo", "height_over_those_Å": 0.99, "Bader_charge_e": -0.75, "Löwdin_charge_e": -0.51, "F–Mo": {"length_Å": 2.242, "range_Å": [2.2, 2.33], "ICOHP_eV": -1.94, "ICOBI": 0.21}}], "lowest_and_highest_added_atom_over_the_starting_top_Å": [-0.63, -0.49], "mean_distance_to_the_nearest_like_added_atom_Å": {"F": 3.18}, "the_surface's_atoms": [{"atoms": "8 Mo, bonded to 1 F of the added atoms", "rise_Å": 0.02, "Bader_charge_e": [1.33, 1.38], "change_of_Löwdin_charge_e": 0.14, "back_bonds_an_atom": {"before": 6.0, "kept": 5.0, "lost_in_the_exchange": 1.0}, "kept_back_bonds": {"to": "S", "length_Å": [2.403, 2.411], "ICOHP_eV": [-3.46, -3.46], "ICOBI": [0.652, 0.656]}}, {"atoms": "8 Mo, bonded to 2 F of the added atoms", "rise_Å": 0.01, "Bader_charge_e": [1.33, 1.42], "change_of_Löwdin_charge_e": 0.24, "back_bonds_an_atom": {"before": 6.0, "kept": 3.0, "broken": 1.0, "lost_in_the_exchange": 2.0, "new": {"S": 1.0}}, "kept_back_bonds": {"to": "S", "length_Å": [2.403, 2.422], "ICOHP_eV": [-3.46, -3.45], "ICOBI": [0.652, 0.661]}}], "broken_back_bonds_in_the_cell": 8}, "levels_eV": {"about": "The edges are the highest filled and lowest empty levels on the mesh, from the vacuum over the top face.", "edges": {"r²SCAN+rVV10": {"before": {"whole_slab": [-6.16, -4.4]}, "after": {"whole_slab": [-5.75, -5.36]}}, "HSE06": {"before": {"whole_slab": [-6.38, -4.23]}, "after": {"whole_slab": [-5.95, -5.21]}}}, "rise_of_the_vacuum_level_over_the_held_atoms'_potential": {"r²SCAN+rVV10": -0.22, "RPBE": -0.19, "rev-vdW-DF2": -0.2, "HSE06": -0.24}}, "other_structures": {"others_that_r²SCAN+rVV10_relaxed_to_within_0.01_to_0.2_eV_a_cell": 5}, "structure": {"about": "Relaxed in r²SCAN+rVV10, in Cartesian Å, and without its 0 deepest atoms.", "cell": [[12.693, 0.0, 0.0], [-6.346, 10.992, 0.0], [0.0, 0.0, 23.0]], "added": ["F -1.58 8.22 4.63", "F 7.93 2.72 4.63", "F 4.76 8.22 4.63", "F 1.59 2.72 4.63", "F 1.59 8.16 4.49", "F 7.93 8.15 4.49", "F 4.76 2.66 4.49", "F 11.11 2.66 4.49"], "others": ["S 3.17 10.84 5.29", "S 0.00 10.84 5.29", "S 6.34 5.35 5.29", "S 3.18 5.35 5.29", "S 9.52 5.34 5.29", "S 0.00 5.34 5.29", "S 6.35 10.84 5.28", "S -3.18 10.84 5.28", "Mo 7.93 4.80 3.60", "Mo 4.75 10.30 3.59", "Mo 1.59 4.80 3.59", "Mo -1.58 10.30 3.59", "Mo 1.59 10.28 3.58", "Mo 4.76 4.78 3.58", "Mo -1.59 4.78 3.58", "Mo -3.10 7.02 3.57", "Mo -0.07 7.02 3.57", "Mo 3.24 7.02 3.57", "Mo 6.28 7.02 3.57", "Mo -4.76 10.28 3.57", "Mo 9.45 1.53 3.57", "Mo 6.42 1.53 3.57", "Mo 3.10 1.53 3.57", "Mo 0.07 1.53 3.57", "S 7.93 6.41 2.01", "S 7.93 0.92 2.01", "S 6.35 3.67 2.01", "S 4.76 6.41 2.01", "S 9.52 3.67 2.01", "S -1.59 6.41 2.01", "S 0.00 9.16 2.01", "S 3.17 9.16 2.01", "S 1.59 6.41 2.01", "S -3.17 9.16 2.01", "S 6.35 9.16 2.01", "S 3.17 3.67 2.01", "S 4.76 0.92 2.01", "S 11.10 0.92 2.01", "S 0.00 3.67 2.01", "S 1.59 0.92 2.00"]}, "second_code": {"method": "r²SCAN+rVV10 single points on the same structures, in our DFT code and in VASP (600 eV), in eV. Both use one k-point, so they compare the codes and aren't converged values.", "S(surface) + HF(g) + 1/2 H₂(g) → F(surface) + H₂S(g)": {"our DFT code": 1.46, "VASP": 1.46}, "taking off MoF₆(g)": {"our DFT code": 14.33, "VASP": 14.32}}, "run_times": ["r²SCAN+rVV10 relaxation of the starting surface in our DFT code, with other functionals' single points (48 atoms): 445 s on 16 vCPUs (AMD EPYC).", "r²SCAN+rVV10 relaxations of a gas in our DFT code, with other functionals' single points, 8 runs (1 to 7 atoms): 29 to 1,851 s each on 8 vCPUs (AMD EPYC).", "relaxations with the treatment undone, on the learned potential PET-MAD-S (1.6): 40 s on 16 vCPUs (Intel Xeon 6975P-C).", "r²SCAN+rVV10 relaxations of the surfaces that products leave behind, in our DFT code, with other functionals' single points, 2 runs (41 to 47 atoms): 593 to 14,821 s each on 16 vCPUs (AMD EPYC).", "HSE06 single points in our DFT code, from r²SCAN+rVV10's states (47 atoms): 60 s on one H100.", "basin hopping on the learned potentials PET-MAD-XS and PET-MAD-S (1.6), 2 runs (48 atoms): 825 to 1,219 s each on 16 vCPUs (AMD EPYC).", "relaxations with a learned potential, and not DFT, 2 runs (48 atoms): 2 to 13 s each on one shared H100.", "r²SCAN+rVV10 relaxations of a coverage's candidates in our DFT code, with other functionals' single points, 2 runs (48 atoms): 5,031 to 6,459 s each on 16 vCPUs (AMD EPYC).", "HSE06 single points in our DFT code, from r²SCAN+rVV10's states (48 atoms): 10,199 s on 32 vCPUs (Intel Xeon).", "single point with r²SCAN+rVV10 in our DFT code, 3 runs (41 to 48 atoms): 110 to 515 s each on 16 vCPUs (AMD EPYC, Intel Xeon)."]}